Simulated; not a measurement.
{"material": "amorphous SiO₂/largely crystalline HfO₂ with an oxide layer of 75% Ag and 25% Sr", "family": "dipole layers between amorphous silica and largely crystalline hafnia", "design": {"dopant": "Ag", "codopant": "Sr", "share": 25}, "added_cations_1e14_per_cm2": {"Ag": 5.44, "Sr": 1.81}, "method": "Learned potentials made this structure. NEP89 quenched the two films, and PET-MAD relaxed them, and then, with every mass set to 25 u, melted the middle of the stack at 5000 K, held it at 3200 K for 4.5 ps, cooled it to 1400 K in 9 ps and then to 100 K, and relaxed it. r²SCAN at 500 eV (PAW, Γ point, dipole correction) then relaxed it for up to 12 steps, towards 0.12 eV/Å. Atoms tagged 0 stayed where the potentials put them, and those tagged 2 moved as one body. The undoped stacks' and crystalline oxides' values were calculated beforehand in the DFT code, with the same PAW files. A threshold shift is the vacuum step of a blank, which is the same stack with a layer of HfO₂, less this stack's.", "check_against_measurements": "This method missed its check: for six elements, differences between mean shifts were 0.32 V off, where 0.25 was allowed and predicting no change gives 0.44. That supports a large change's direction, and not its size. The other quantities are unchecked. No measured shift was compared for Ag. Measured with Sr alone, in other stacks: the most negative of five caps of unknown dose (Kirsch et al., Applied Physics Letters, 2008), whose shifts were 0.25 to 0.6 V in size (Sivasubramani et al., VLSI Symposium 2007).", "limits": "There is no silicon channel, gate metal or fixed charge, and the layer was put at the interface by hand. The potentials have no explicit long-range electrostatics. PET-MAD's energies favour large dipoles more than r²SCAN's do, so it probably exaggerates differences between layers. The slab's free faces can set its gap. The melt's height is fixed by an assumed volume for each oxide, which the added thickness mostly repeats.", "note": "This is one small glass. Its step scatters from glass to glass by 0.6 to 1.2 V, depending on the layer, so only the mean of many is a prediction. A state's shares are as the DFT code divides it among the atoms, and another division would give other shares.", "zero_of_the_shifts": "The blank only adds HfO₂ to HfO₂, which should shift nothing, yet its vacuum step lies 0.26 ± 0.05 V from that of the stack with no layer, for an unknown cause. So the zero of these shifts is unsure by about that much, and those from the blank were mostly more negative than the measured ones.", "threshold_shift_of_all_cells_V": {"mean": -1.051, "standard_error": 0.075, "cells": 123, "mean_from_the_stack_with_no_layer": -0.787}, "r2SCAN": {"vacuum_step_hafnia_less_silica_eV": -0.813, "slab_gap_eV": 2.615, "highest_filled_state_shares": {"O": 0.39, "Si": 0.01, "Hf": 0.01, "Sr": 0.0, "Ag": 0.58}, "lowest_empty_state_shares": {"O": 0.4, "Si": 0.03, "Hf": 0.02, "Sr": 0.01, "Ag": 0.53}, "threshold_shift_V": -0.604, "largest_force_left_eV_per_angstrom": 0.054, "dopants": {"Ag": {"effective_coordination_number": 2.91, "oxygen_bond_angstrom": 2.28, "share_of_its_oxygens_on_Si": 0.87, "share_of_its_oxygens_on_Hf": 0.33}, "Sr": {"effective_coordination_number": 6.76, "oxygen_bond_angstrom": 2.608, "share_of_its_oxygens_on_Si": 0.73, "share_of_its_oxygens_on_Hf": 0.53}}, "Si_O_Si_bridges": 41, "oxygens_on_one_Si": 14, "O_O_bonds": 0}, "structure_from_the_learned_potentials": {"cell_angstrom": [10.5, 10.5, 29.0], "elements": "O O O O O O Si O O O O O Si Si O O Si O O Si O O Si Si O O O Si O Si Si O O O O O Si O O O Si O O Si Si Si O Si Si Si Si Si O O Si Si O O O O O Si O O Si O O O O O O O Hf O Hf Hf O Hf Hf Hf O Hf O O O O O O O Hf Hf O Hf Hf O O O O Hf O O O Hf O O O O Hf O O O O O Hf O O O Hf Hf Hf O Hf O O O Hf Hf O O O O O O O O O O Hf Hf O O O Hf O Sr O Ag Ag O O Ag O Ag Sr Ag Ag O", "tags": "1101110100001111010000111111010101100110101000101111100111111001100000012111212122221221212121112122112121121112211121111222212211221222212111221111111111111", "positions_angstrom": [[9.535, 5.794, 11.517], [10.233, 6.451, 17.072], [5.738, 10.232, 6.521], [3.242, 8.15, 12.253], [3.464, 6.145, 13.84], [4.61, 1.895, 10.652], [6.43, 6.566, 7.75], [10.231, 3.175, 11.28], [1.25, 0.537, 7.634], [0.655, 1.933, 5.514], [3.642, 8.702, 6.96], [6.142, 5.999, 9.271], [8.246, 0.016, 14.88], [4.993, 6.624, 10.269], [10.08, 1.265, 9.294], [5.707, 8.289, 13.911], [0.728, 7.141, 8.15], [2.247, 1.98, 9.617], [9.621, 7.134, 5.604], [8.644, 1.46, 8.489], [10.139, 5.967, 7.908], [3.02, 0.403, 5.841], [3.019, 6.563, 12.337], [9.08, 9.687, 12.213], [9.031, 0.672, 11.531], [7.242, 1.084, 14.257], [10.079, 8.487, 11.712], [3.408, 4.969, 15.022], [0.461, 9.756, 5.409], [6.067, 8.678, 12.378], [0.999, 1.764, 8.671], [3.951, 5.771, 11.234], [2.16, 6.698, 7.498], [0.753, 7.223, 9.777], [7.649, 9.088, 15.434], [4.944, 6.432, 7.035], [1.363, 0.512, 6.018], [7.964, 2.333, 9.672], [1.585, 7.987, 17.611], [7.773, 0.113, 8.263], [3.562, 1.011, 9.835], [8.379, 9.39, 6.092], [2.164, 0.083, 16.393], [7.14, 9.61, 7.149], [4.124, 10.233, 6.899], [3.674, 7.267, 7.67], [9.391, 10.034, 13.771], [10.28, 2.947, 6.499], [0.144, 6.992, 11.263], [0.216, 7.985, 16.677], [3.443, 9.77, 12.155], [8.873, 2.234, 11.047], [8.031, 3.32, 12.034], [0.056, 8.493, 7.555], [9.87, 8.713, 6.102], [6.085, 8.695, 15.465], [2.867, 10.382, 13.494], [5.092, 9.914, 12.025], [9.013, 0.728, 16.109], [1.412, 6.4, 12.135], [9.633, 4.342, 13.82], [9.252, 5.818, 6.552], [8.962, 2.128, 7.037], [5.836, 7.484, 11.33], [9.408, 4.29, 12.233], [9.746, 4.379, 5.908], [3.961, 7.389, 9.265], [6.796, 8.162, 7.813], [7.65, 5.815, 6.957], [4.055, 0.388, 8.392], [0.745, 3.134, 7.814], [2.916, 10.284, 10.719], [5.343, 6.75, 22.061], [8.59, 4.168, 19.817], [5.395, 0.438, 17.741], [8.891, 5.375, 18.268], [5.342, 2.866, 23.534], [7.324, 8.157, 19.494], [3.593, 4.162, 23.164], [2.129, 0.472, 18.315], [1.843, 2.867, 23.537], [7.094, 9.413, 23.162], [0.093, 0.383, 21.776], [7.093, 2.912, 21.58], [3.986, 9.721, 18.53], [5.346, 8.118, 23.532], [5.343, 0.058, 23.586], [3.787, 1.714, 17.88], [3.591, 2.911, 21.58], [1.78, 5.774, 17.973], [3.593, 9.412, 23.162], [5.509, 7.48, 16.316], [7.091, 4.162, 23.164], [10.416, 2.928, 19.334], [6.902, 9.702, 18.314], [0.355, 4.893, 19.089], [3.593, 0.384, 21.772], [8.968, 9.527, 19.802], [8.841, 6.748, 22.062], [0.096, 8.163, 21.576], [0.552, 8.16, 15.142], [8.718, 1.699, 19.798], [0.093, 9.41, 23.163], [1.899, 1.984, 19.885], [3.594, 5.635, 21.775], [9.63, 3.487, 17.415], [5.421, 1.701, 19.89], [1.843, 6.748, 22.06], [7.049, 1.694, 17.721], [4.776, 4.868, 15.893], [5.307, 4.327, 19.223], [8.844, 8.117, 23.533], [8.843, 0.059, 23.591], [6.986, 3.064, 19.304], [2.155, 5.474, 15.946], [3.719, 6.536, 18.156], [0.094, 2.91, 21.582], [8.763, 0.353, 18.164], [0.14, 8.402, 19.521], [3.752, 3.026, 19.458], [0.186, 1.116, 18.249], [5.344, 1.499, 22.062], [3.594, 8.162, 21.578], [1.843, 5.308, 23.587], [5.343, 5.308, 23.589], [5.552, 5.784, 17.539], [1.843, 1.498, 22.064], [8.844, 2.868, 23.537], [9.034, 6.943, 19.871], [2.652, 4.056, 18.254], [8.839, 5.308, 23.59], [7.092, 5.634, 21.774], [1.769, 6.937, 19.934], [7.097, 8.163, 21.577], [1.843, 8.117, 23.531], [7.096, 0.386, 21.774], [1.844, 0.058, 23.59], [3.489, 8.062, 19.471], [0.092, 4.162, 23.166], [1.745, 9.572, 19.734], [5.405, 7.411, 19.92], [9.8, 8.989, 17.563], [8.845, 1.5, 22.065], [0.091, 5.635, 21.776], [7.974, 3.058, 15.573], [7.171, 4.378, 17.53], [0.796, 0.296, 14.606], [0.77, 3.426, 15.924], [5.244, 10.031, 15.948], [7.319, 6.771, 18.052], [2.937, 1.79, 15.315], [7.593, 9.098, 12.17], [6.119, 1.614, 12.39], [3.04, 8.567, 15.292], [10.41, 6.22, 14.411], [3.643, 2.888, 12.294], [3.051, 3.598, 14.232]]}, "structure_after_r2SCAN": {"cell_angstrom": [10.5, 10.5, 29.0], "elements": "O O O O O O Si O O O O O Si Si O O Si O O Si O O Si Si O O O Si O Si Si O O O O O Si O O O Si O O Si Si Si O Si Si Si Si Si O O Si Si O O O O O Si O O Si O O O O O O O Hf O Hf Hf O Hf Hf Hf O Hf O O O O O O O Hf Hf O Hf Hf O O O O Hf O O O Hf O O O O Hf O O O O O Hf O O O Hf Hf Hf O Hf O O O Hf Hf O O O O O O O O O O Hf Hf O O O Hf O Sr O Ag Ag O O Ag O Ag Sr Ag Ag O", "tags": "1101110100001111010000111111010101100110101000101111100111111001100000012111212122221221212121112122112121121112211121111222212211221222212111221111111111111", "positions_angstrom": [[9.642, 5.832, 11.505], [10.514, 6.554, 17.014], [5.738, 10.232, 6.521], [3.352, 8.207, 12.205], [3.638, 6.252, 13.825], [4.676, 1.932, 10.585], [6.43, 6.566, 7.75], [10.309, 3.204, 11.203], [1.25, 0.537, 7.634], [0.655, 1.933, 5.514], [3.642, 8.702, 6.96], [6.142, 5.999, 9.271], [8.471, 0.085, 14.813], [5.025, 6.656, 10.265], [10.083, 1.255, 9.279], [5.859, 8.41, 13.859], [0.728, 7.141, 8.15], [2.257, 1.992, 9.599], [9.621, 7.134, 5.604], [8.644, 1.46, 8.489], [10.139, 5.967, 7.908], [3.02, 0.403, 5.841], [3.126, 6.63, 12.338], [9.202, 9.734, 12.16], [9.078, 0.724, 11.5], [7.456, 1.148, 14.2], [10.206, 8.536, 11.667], [3.654, 5.051, 14.983], [0.461, 9.756, 5.409], [6.197, 8.727, 12.307], [0.999, 1.764, 8.671], [4.023, 5.792, 11.243], [2.16, 6.698, 7.498], [0.814, 7.225, 9.762], [7.881, 9.15, 15.35], [4.944, 6.432, 7.035], [1.363, 0.512, 6.018], [7.991, 2.366, 9.664], [1.869, 8.09, 17.514], [7.773, 0.113, 8.263], [3.589, 1.053, 9.819], [8.379, 9.39, 6.092], [2.424, 0.178, 16.321], [7.14, 9.61, 7.149], [4.124, 10.233, 6.899], [3.674, 7.267, 7.67], [9.585, 10.086, 13.693], [10.28, 2.947, 6.499], [0.249, 7.03, 11.262], [0.488, 8.085, 16.596], [3.588, 9.82, 12.115], [8.93, 2.285, 11.022], [8.132, 3.388, 12.022], [0.056, 8.493, 7.555], [9.87, 8.713, 6.102], [6.311, 8.8, 15.402], [3.103, 10.444, 13.481], [5.227, 9.949, 11.892], [9.267, 0.798, 16.021], [1.521, 6.451, 12.134], [9.833, 4.341, 13.768], [9.252, 5.818, 6.552], [8.962, 2.128, 7.037], [5.914, 7.513, 11.295], [9.537, 4.319, 12.195], [9.746, 4.379, 5.908], [3.961, 7.389, 9.265], [6.796, 8.162, 7.813], [7.65, 5.815, 6.957], [4.055, 0.388, 8.392], [0.745, 3.134, 7.814], [2.967, 10.337, 10.724], [5.648, 6.858, 21.976], [8.878, 4.28, 19.752], [5.686, 0.553, 17.685], [9.171, 5.474, 18.199], [5.648, 2.974, 23.45], [7.621, 8.264, 19.408], [3.898, 4.27, 23.08], [2.418, 0.581, 18.235], [2.148, 2.974, 23.452], [7.399, 9.521, 23.077], [0.398, 0.491, 21.691], [7.398, 3.02, 21.495], [4.275, 9.826, 18.449], [5.651, 8.226, 23.448], [5.648, 0.166, 23.502], [4.08, 1.827, 17.796], [3.896, 3.019, 21.495], [2.058, 5.873, 17.915], [3.898, 9.52, 23.077], [5.766, 7.583, 16.263], [7.396, 4.27, 23.08], [10.711, 3.032, 19.261], [7.189, 9.812, 18.247], [0.631, 4.989, 19.014], [3.898, 0.492, 21.688], [9.268, 9.641, 19.723], [9.146, 6.856, 21.978], [0.402, 8.27, 21.491], [0.813, 8.232, 15.055], [9.011, 1.809, 19.72], [0.398, 9.518, 23.079], [2.203, 2.081, 19.806], [3.899, 5.742, 21.69], [9.891, 3.569, 17.353], [5.723, 1.795, 19.805], [2.148, 6.856, 21.975], [7.342, 1.801, 17.643], [5.028, 4.985, 15.838], [5.602, 4.433, 19.165], [9.149, 8.225, 23.448], [9.148, 0.167, 23.507], [7.285, 3.17, 19.23], [2.384, 5.507, 15.9], [3.997, 6.644, 18.078], [0.399, 3.018, 21.498], [9.058, 0.46, 18.091], [0.428, 8.508, 19.442], [4.051, 3.129, 19.38], [0.475, 1.221, 18.17], [5.649, 1.607, 21.977], [3.899, 8.269, 21.493], [2.148, 5.416, 23.503], [5.648, 5.416, 23.504], [5.831, 5.891, 17.489], [2.148, 1.606, 21.979], [9.15, 2.975, 23.452], [9.334, 7.054, 19.786], [2.943, 4.174, 18.218], [9.144, 5.416, 23.506], [7.397, 5.742, 21.69], [2.065, 7.038, 19.846], [7.402, 8.27, 21.492], [2.148, 8.224, 23.446], [7.401, 0.494, 21.689], [2.149, 0.165, 23.505], [3.782, 8.17, 19.388], [0.397, 4.27, 23.081], [2.036, 9.669, 19.643], [5.704, 7.517, 19.826], [10.072, 9.09, 17.48], [9.15, 1.607, 21.98], [0.396, 5.742, 21.692], [8.217, 3.131, 15.521], [7.445, 4.483, 17.457], [0.996, 0.396, 14.54], [1.018, 3.443, 15.849], [5.503, 10.144, 15.897], [7.608, 6.878, 17.973], [3.172, 1.864, 15.212], [7.731, 9.106, 12.102], [6.214, 1.619, 12.397], [3.302, 8.653, 15.269], [10.673, 6.21, 14.412], [3.851, 2.98, 12.237], [3.334, 3.688, 14.172]]}, "run_times": ["melt and quench of 2 cells with the learned potential PET-MAD, 64 runs (157 atoms): 2,708 to 5,599 s each on 4 vCPUs (AMD EPYC, Intel Xeon).", "r²SCAN relaxation, 125 runs (157 atoms): 108 to 845 s each on 16 vCPUs (AMD EPYC, Intel Xeon).", "HSE06 single point, 4 runs (157 atoms): 424 to 968 s each on 16 vCPUs (AMD EPYC, Intel Xeon)."]}